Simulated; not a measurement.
{"formula": "BaAgP3O9", "space_group": "P2_12_12_1", "property": "surface energy and band edges", "of": {"face": "(0 0 1)", "termination": "O, with O at 0.21 Å and BaO at 0.35 Å beneath it as cut"}, "method": {"name": "r²SCAN on a slab, with HSE06 for the band edges that are marked so", "program": "dft", "known_error": "In our tests on ten faces, ionisation energies were on average 0.4 eV off in HSE06 and 0.8 in r²SCAN, and up to 1.1 and 1.7 too low (MgO), and seven faces' affinities 0.3 and 0.4 eV off on average, and up to 0.9 and 1.2; the surface energy is untested."}, "notes": ["The cut breaks 9.1 Ba–O (2.72 to 3.06 Å) and 3.0 Ag–O (2.36 Å) bonds per nm², for the two new faces together.", "The slab is bare and stoichiometric. A learned potential (PET-OMat) chose its cut and starting positions, from which r²SCAN relaxed it, with its middle held. A reconstruction may have been missed.", "The remaining notes are on the crystal's structure and ground state.", "r²SCAN puts Cu's and Ag's filled d levels too high, so such a compound's gap is typically 0.8 to 1.5 eV too narrow, and can close."], "structure": {"cell": {"a": 5.91, "b": 11.113, "c": 12.358}, "sites": [["Ag", "4a", 0.1029, 0.0166, 0.3665], ["Ba", "4a", 0.0958, 0.3904, 0.4187], ["P", "4a", 0.0896, 0.2956, 0.6854], ["P", "4a", 0.1055, 0.6537, 0.6432], ["P", "4a", 0.1113, 0.9138, 0.6317], ["O", "4a", -0.0075, 0.0627, 0.9308], ["O", "4a", 0.0139, 1.001, 0.5526], ["O", "4a", 0.0837, 0.1797, 0.763], ["O", "4a", 0.0766, 0.4021, 0.7732], ["O", "4a", 0.1062, 0.7815, 0.5806], ["O", "4a", 0.1154, 0.7979, 0.886], ["O", "4a", 0.1633, 0.0587, 0.1796], ["O", "4a", 0.1733, 0.3673, 0.1978], ["O", "4a", 0.1886, 0.6994, 0.1287]], "relaxed_in": "r²SCAN", "starting_structure": "a measured one from the Crystallography Open Database", "slab": {"atoms": 112, "thickness_A": 24.7, "surface_cell": {"a": 5.91, "b": 11.11, "gamma": 90.0}}}, "values": {"surface_energy_J_per_m2": 0.32, "ionisation_energy_eV": 5.61, "electron_affinity_eV": 1.88, "ionisation_energy_hse06_eV": 6.62, "electron_affinity_hse06_eV": 1.5, "gap_at_face_eV": 3.73, "tensile_surface_stress_averaged_over_directions_N_per_m": 0.5, "outer_atoms_move_out_from_slab_middle_A": {"O": 0.05}}, "ground_state": {"method": "r²SCAN", "program": "dft", "energy_above_hull_meV_per_atom": 0, "magnetic_order": "none"}, "run_times": {"this_property": ["The learned potential PET-OMat, first guess at the structure, which DFT may not use (56 atoms): 12 s on 4 vCPUs (AMD EPYC).", "The learned potential PET-OMat, screening and relaxations of candidate slabs, 4 runs: from 3.9 min (at most 128 atoms, 1 face) to 16 min (at most 128 atoms, 7 faces) on 16 vCPUs, summing to 35 min.", "r²SCAN relaxation in a fixed cell, 5 runs (cell with vacuum): from 60 s (56 atoms, 6 k-points, 8 steps) to 3.8 min (168 atoms, 3 k-points, 8 steps) on 16 vCPUs (Intel Xeon), summing to 12 min.", "r²SCAN single point, 10 runs: from 24 s (56 atoms, 8 k-points, cell with vacuum) to 3.9 min (168 atoms, 8 k-points, cell with vacuum) on 16 vCPUs (Intel Xeon), summing to 12 min.", "r²SCAN single point with band energies, 2 runs (8 k-points, bands at 18 k-points, cell with vacuum): 3.8 min (112 atoms) and 11 min (168 atoms) on 16 vCPUs (Intel Xeon).", "r²SCAN single point with band energies (56 atoms, 8 k-points, bands at 1 k-point): 85 s on 4 vCPUs (Intel Xeon).", "HSE06 single point with band energies (56 atoms, 8 k-points, bands at 1 k-point): 61 s on 32 vCPUs (Intel Xeon).", "HSE06 single point, 2 runs (cell with vacuum): 3.4 min (56 atoms, 6 k-points) and 5.5 min (112 atoms, 3 k-points) on 16 vCPUs (Intel Xeon).", "Together these used 23 vCPU-hours.", "These runs were for 3 cuts of its faces together."]}}